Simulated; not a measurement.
{"formula": "Cd(OH)Cl", "space_group": "P6_3mc", "property": "refractive index and optical absorption", "method": {"name": "r²SCAN+rVV10 by independent particles, moved to HSE06's gap, without excitons, local fields, phonons or spin–orbit coupling", "program": "dft", "known_error": "In our tests on 54 crystals with direct gaps over 1.2 eV, it missed the refractive index measured below the gap by 3% on average, while Abbe numbers were about a quarter too high, and absorption near the edge was often only half the measured."}, "notes": ["Local fields would lower the index and the absorption most for light polarised perpendicular to its layers. In our tests on four layered semiconductors, that index less the one within the layers was 0.2 to 0.6 too high, so a large birefringence may be half the real one, and a small one many times too small or of the wrong sign.", "The remaining notes are on the crystal's structure and ground state.", "The gap in r²SCAN+rVV10 is typically 20 to 30% too narrow, by our tests."], "values": {"refractive_index_at_long_wavelengths": 1.83, "electronic_permittivity": 3.35, "refractive_index_at_589_nm": 1.86, "refractive_index_at_589_nm_by_polarisation": {"across c": 1.87, "along c": 1.85}, "birefringence_at_long_wavelengths": 0.014, "birefringence_at_589_nm": 0.02, "abbe_number": 38, "onset_of_direct_absorption_at_1_per_μm_eV": 4.58, "onset_above_band_gap_eV": 0.52, "onset_of_direct_absorption_at_10_per_μm_eV": 5.58, "direct_absorption_at_589_nm_per_μm": 0, "efficiency_of_an_ideal_solar_cell_0.5_μm_thick_by_direct_absorption_percent": 0.0}, "structure": {"cell": {"a": 3.674, "c": 10.079}, "sites": [["Cd", "2b", "1/3", "2/3", 0], ["O", "2a", 0, 0, 0.0773], ["H", "2a", 0, 0, 0.1735], ["Cl", "2b", "1/3", "2/3", 0.3311]], "relaxed_in": "r²SCAN+rVV10", "starting_structure": "a measured one from the Crystallography Open Database"}, "ground_state": {"method": "r²SCAN+rVV10", "program": "dft", "energy_above_hull_meV_per_atom": 0, "magnetic_order": "none"}, "notes_on_the_results": {"notes": ["Every transition is moved up by 0.97 eV, which makes the least direct gap 4.06 eV, as in HSE06. That is also its band gap.", "The transition across r²SCAN+rVV10's least direct gap, at Γ, is forbidden or nearly so: its Kane energy 2|p|²/m is under 0.01 eV. The first transition at that point whose mean Kane energy is 1 eV or more lies 0.63 eV higher.", "Direct absorption that is under 1 per μm, but can still matter in a thick piece, begins at the least direct gap of 4.06 eV.", "Some polarisation reaches 1 per μm at 4.47 eV, and at 5.17 eV all of them do, a spread of 0.70 eV. By axis, it is first reached at 4.47 eV across c and 5.17 eV along c.", "Up to 11 eV, the mean ε₂, smoothed, has peaks of 4.8 at 9.2 eV and 3.1 at 10.7 eV.", "The onsets share the error of HSE06's gap. In our tests on crystals other than halides to which it gave 4 to 6 eV, HSE06 missed 14 measured band gaps by 0.4 eV on average, nearly always too narrow, and 28 edges of absorption by as much, either way."]}, "run_times": {"this_property": ["HSE06 single point with band energies (8 atoms, 50 k-points, bands at 5 k-points): 10 s on 16 vCPUs (AMD EPYC).", "r²SCAN+rVV10 single point with independent-particle optics, 2 runs (8 atoms, 192 k-points): 9 s (1 k-point for the optics, 14 empty bands) and 1.8 min (26 empty bands) on 4 vCPUs (AMD EPYC).", "Together these used 11 vCPU-minutes."]}}